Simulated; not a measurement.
{"formula": "La4Sb2AsSe", "space_group": "P2/m", "property": "Mössbauer parameters", "of": {"nucleus": "121Sb"}, "method": {"name": "r²SCAN+rVV10", "program": "dft", "known_error": "In our tests its isomer shifts missed 16 measured ones by 0.5 mm/s on average, and its quadrupole couplings missed 83 measured ones of various elements, three of them Sb's, by 10% in the median."}, "notes": ["The parameters are for atoms at rest. Velocities are for the γ ray of 37.13 keV. The coupling is eQVzz, for the ground level's tabulated quadrupole moment Q of −543 mb (Stone, IAEA, INDC(NDS)-0833, 2021). A site's number counts its element's sites in the structure's order.", "The isomer shift is against InSb, from the density at the nucleus by a straight line that is fitted to the measured shifts of 16 sites. In our tests that line put InSb itself at +0.47 mm/s, and not at zero. How well it ranks similar crystals hasn't been tested.", "Spin–orbit coupling is left out, which can move the gradients at and beside Sb. In our tests it moved some heavy elements' by next to nothing, and Bi's in Bi₂Se₃ by over half."], "values": {"sites": {"Sb1": {"isomer_shift_mm_per_s": 1.15, "quadrupole_coupling_mm_per_s": -0.62, "Vzz_1e21_V_per_m2": 1.41, "asymmetry": 0.43, "Vzz_axis": "at 45° to its shortest bond (to La)"}, "Sb2": {"isomer_shift_mm_per_s": 1.08, "quadrupole_coupling_mm_per_s": -0.8, "Vzz_1e21_V_per_m2": 1.83, "asymmetry": 0.28, "Vzz_axis": "along c"}}, "mean_isomer_shift_mm_per_s": 1.11}, "structure": {"cell": {"a": 7.748, "b": 4.478, "c": 7.75, "beta": 109.38}, "sites": [["La", "2m", 0.2422, 0, 0.7372], ["La", "2n", 0.2491, 0.5, 0.26], ["Sb", "1a", 0, 0, 0], ["Sb", "1e", 0.5, 0.5, 0], ["As", "1f", 0, 0.5, 0.5], ["Se", "1g", 0.5, 0, 0.5]], "relaxed_in": "r²SCAN+rVV10", "starting_structure": "a calculated one from the Alexandria database"}, "ground_state": {"method": "r²SCAN+rVV10", "program": "dft", "energy_above_hull_meV_per_atom": 17, "magnetic_order": "none"}, "notes_on_the_results": {"notes": ["By Löwdin's projections, Sb1's valence shell holds 1.51 s and 3.87 p electrons, of which the p orbital along the axis of Vzz holds 1.29 electrons, and the two across it 1.29 each on average; Sb2's valence shell holds 1.53 s and 3.90 p electrons, of which the p orbital along the axis of Vzz holds 1.30 electrons, and the two across it 1.30 each on average. These counts move charge from anions to cations, so they compare only between sites with like neighbours, and to about 0.03 electron. In our tests an imbalance of under 0.2 electron followed the gradient poorly. In a few test crystals an s electron was worth about −19 mm/s of shift, and a p electron +1."]}, "run_times": {"this_property": ["r²SCAN+rVV10 single point with electric field gradients, 2 runs (8 atoms): 25 s (686 k-points) and 42 s (1,458 k-points) on 16 vCPUs (AMD EPYC).", "r²SCAN+rVV10 single point (8 atoms, 336 k-points): 20 s on 16 vCPUs (AMD EPYC).", "Together these used 23 vCPU-minutes."]}}